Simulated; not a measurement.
{"material": "amorphous Al₇₆Y₁₂Zr₁₂ oxide", "nominal_atomic_percent": {"Al": 29.69, "O": 60.94, "Y": 4.69, "Zr": 4.69}, "how_its_cells_were_made": "The learned potential PET-MAD-S 1.6 cooled 6 melts of about 99 atoms (starting temperature 3200 to 3600 K) at 70 to 78 K/ps, with its pressure corrected to DFT's, to 45% of their starting temperature, and then to 300 K in a few ps. VASP, in r²SCAN+rVV10 without spin, then relaxed each glass's atoms and volume at 0 K. Springs kept the hot anions from pairing. So fast a quench leaves more disorder than a real glass has, and the composition may really crystallise or unmix.", "cells": 6, "density": {"method": "The volume that VASP's r²SCAN+rVV10 gave after the learned potential's quench.", "known_error": "It was 4% from the measured density (root mean square) in 45 oxide glasses and dense films.", "g_per_cm3": 3.74}, "thermal_conductivity": {"method": "Calculated by the harmonic theory of Allen and Feldman, in r²SCAN+rVV10 without spin, by our plane-wave PAW DFT code. That relaxed each cell's atoms again at its volume, to 0.003 eV/Å, and found its force constants by perturbation theory, at 500 eV and Γ. They were interpolated to 4×4×4 wavevectors, with the long-ranged forces of the Born charges. A mode's diffusivity sums its couplings to the others by the heat flux, and we gave that sum's delta function a Gaussian's standard deviation of 1.4 meV, which is four spacings of the lower half of the modes. The modes have Bose–Einstein statistics, and the structure is frozen at every temperature. Anharmonicity, the long free paths of sound waves, any electrons' heat and a film's interfaces are left out.", "known_error": "It usually reads low, and it failed its check on films. For about 55 bulk oxide glasses at room temperature, it gave a median 0.8 of the measured value, and 0.65 to 1.1 for eight in ten. About a quarter of those were measured as diffusivities, which we multiplied by our own heat capacities. For 19 oxide and nitride films the median was 0.8 too, but that range was 0.5 to 1.6, and it predicted the changes between one laboratory's films no better than assuming none. In–Zn and In–Ga–Zn oxides read 0.45 to 0.75, and no oxide of Hf or Zr could be checked. Other temperatures are nearly unchecked, and the cold values can be much lower still, as Si₃N₄'s was at 100 K.", "numerical_tests": "In tests on three to fourteen oxide cells each, other k-points, a higher cutoff or HSE06 moved the value at 300 K by under 2%. Twice the atoms moved Al₂O₃'s by 2%, and SiO₂'s by −1 ± 8%. VASP's force constants, with our own sum, agreed within 3% in two cells.", "cautions": ["Some of these results are doubtful; see the notes after them."], "at_300_k_w_per_m_k": 1.19, "its_standard_error_over_the_cells": 0.02, "by_cell_at_300_k_w_per_m_k": {"1": 1.11, "2": 1.22, "3": 1.23, "4": 1.25, "5": 1.14, "6": 1.17}, "thermal_diffusivity_at_300_k_mm2_per_s": 0.494, "by_temperature_w_per_m_k": {"100 K": 0.491, "150 K": 0.746, "200 K": 0.939, "250 K": 1.08, "300 K": 1.19, "400 K": 1.32, "500 K": 1.4, "600 K": 1.45}, "notes_on_the_results": {"cautions": ["In cell 5, some interpolated modes away from Γ are imaginary, and are left out.", "In cell 4, halving or doubling the Gaussian changes the value at 100 K by 11%."]}}, "minimum_thermal_conductivity": {"method": "Cahill and Pohl's formula, for comparison, with the speeds of sound from Voigt's averages of VASP's r²SCAN+rVV10 elastic constants. For those a learned potential proposed how the ions follow a strain.", "known_error": "For about 75 oxides and nitrides, the value at 300 K was a median 1.0 times the measured one, and 0.7 to 1.6 for eight in ten. Such cells' Young's moduli average about a fifth under the measured ones, so the speeds are probably a tenth low.", "longitudinal_and_transverse_speeds_km_per_s": [7.24, 3.85], "at_300_k_w_per_m_k": 1.3, "at_high_temperature_w_per_m_k": 1.6}, "thermodynamics": {"method": "Our harmonic sums over the same r²SCAN+rVV10 modes of our DFT code, at constant volume.", "known_error": "They weren't checked against measurements. They leave out anharmonicity, expansion, the glass transition and the configurational entropy.", "heat_capacity_j_per_g_k": {"100 K": 0.206, "150 K": 0.347, "200 K": 0.468, "250 K": 0.566, "300 K": 0.642, "400 K": 0.745, "500 K": 0.807, "600 K": 0.845}, "vibrational_entropy_at_300_k_j_per_k_and_mole_of_atoms": 14.9, "zero_point_energy_mev_per_atom": 84.5}, "vibrations": {"method": "Our sums over the same harmonic r²SCAN+rVV10 modes and Allen–Feldman diffusivities of our DFT code, with the cells pooled. A participation ratio is 1 where all atoms share a mode's energy equally.", "known_error": "They weren't checked against measurements. In four cells of various glasses, VASP's wavenumbers agreed within about 5 cm⁻¹ (root mean square). So small a cell describes the lowest band poorly, and overstates a localised mode's participation ratio.", "columns": ["per cent of the modes", "their mean diffusivity in mm²/s", "per cent of the conductivity at 300 K", "their mean participation ratio at Γ", "per cent of the infrared intensity at Γ, by the Born charges of every cell"], "by_wavenumber_per_cm": {"0 to 100": [3.6, 1.045, 11.2, 0.22, 0.6], "100 to 200": [12.9, 0.618, 22.7, 0.36, 3.6], "200 to 300": [15.6, 0.533, 22.2, 0.48, 7.3], "300 to 400": [14.6, 0.487, 17.0, 0.48, 12.4], "400 to 500": [12.7, 0.432, 11.4, 0.44, 14.2], "500 to 600": [10.6, 0.345, 6.4, 0.39, 14.5], "600 to 700": [10.4, 0.289, 4.2, 0.34, 17.6], "700 to 800": [9.4, 0.261, 2.8, 0.26, 16.0], "800 to 900": [7.3, 0.256, 1.6, 0.19, 10.2], "900 to 1000": [2.6, 0.237, 0.4, 0.1, 2.9], "1000 to 1100": [0.3, 0.075, 0.0, 0.03, 0.5]}}, "dielectric_response": {"method": "Perturbation theory in r²SCAN+rVV10 by our DFT code, on a shifted 2×2×2 mesh, with the ions' part from the harmonic modes at Γ. One soft mode can dominate that part in a cell, so these are medians over every cell.", "known_error": "These weren't themselves checked against measurements. In 356 oxide cells both constants were a median 2% above those of a method in VASP, whose static constant erred by about 25% against measured oxides. That one was 1.6 to 1.8 times too high for five of nine films with much La or Zr, and only 0.4 to 0.6 of the four highest measured constants, those of Nb₂O₅, SrTa₂O₆, LaLuO₃ and a bismuth borate.", "electronic_dielectric_constant": 3.17, "static_dielectric_constant": 11.2, "mean_born_charges_e": {"Al": 2.78, "O": -1.99, "Y": 3.69, "Zr": 4.53}}, "run_times": ["r²SCAN+rVV10 relaxation, perturbation theory with a field and Allen–Feldman sums in our DFT code, 6 runs (97 to 100 atoms): 355 to 442 s each on 16 vCPUs (AMD EPYC)."]}